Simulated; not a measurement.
{"formula": "BiTeO4", "space_group": "C2/c", "property": "phonon spectrum", "method": {"name": "harmonic phonons by finite displacements in r²SCAN", "program": "Our DFT code for the forces and phonopy 4.13 for the dynamical matrices, with our own scripts for the force constants, their interpolation and the sums", "known_error": "In our tests of r²SCAN, 11 of 136 crystals with a measured structure had an imaginary mode, and in 7 crystals whose lowest mode was at 20i to 73i cm⁻¹, VASP's lay within 9 cm⁻¹ of it. Those tests had phonopy's usual interpolation, and not this one, which hasn't been tested against measurement. It's least sure for the softest sound waves, which it can make too stiff or too soft, above all in layers, chains or molecules."}, "notes": ["The force constants are from frozen waves at 6 distinct wavevectors, on a superlattice that is at least 10 Å across.", "The electrons are smeared by 0.15 eV, which weakens any anomaly that comes from the Fermi surface.", "The zone's boundary is listed only where a wave doubles the cell.", "In a metal an imaginary mode can depend on the functional: in our test on a compound without moments, one of about 70i cm⁻¹ in r²SCAN was a real 75 in PBEsol.", "The k-points can move a metal's low modes far: in our tests a denser mesh raised one by half in one metal, and made a large imaginary one real in another.", "A negative frequency is an imaginary one.", "Wavevectors q are in the reciprocal axes of the conventional cell.", "The vibrations are calculated without spin–orbit coupling, which can shift them with such heavy atoms."], "caution": "Some of these results are doubtful; see the notes after them.", "structure": {"cell": {"a": 12.359, "b": 5.041, "c": 5.734, "beta": 102.97}, "sites": [["Bi", "4e", 0, 0.2216, 0.25], ["Te", "4c", 0.25, 0.25, 0], ["O", "8f", 0.0953, 0.0844, 0.9631], ["O", "8f", 0.1918, 0.51, 0.214]], "relaxed_in": "r²SCAN", "starting_structure": "a calculated one from the Alexandria database"}, "values": {"has_imaginary_modes": true, "most_imaginary_frequency_cm-1": -614, "most_imaginary_at": "q = (1, 0, 0)", "highest_frequency_cm-1": 632, "optical_frequencies_at_gamma_cm-1": [-577, 64, 70, 99, 110, 122, 136, 140, 164, 175, 199, 203, 208, 214, 230, 247, 267, 286, 289, 301, 325, 335, 337, 340, 350, 378, 413, 416, 424, 526, 542, 551, 632], "frequencies_at_zone_boundary_cm-1": {"q = (1, 0, 0)": [-614, 28, 34, 64, 69, 76, 83, 101, 103, 119, 124, 151, 186, 201, 207, 216, 245, 248, 248, 263, 267, 287, 305, 318, 339, 346, 357, 360, 390, 426, 449, 451, 494, 529, 564, 618], "q = (1, 0, 1/2)": [-427, -427, 56, 56, 78, 78, 82, 82, 105, 105, 164, 164, 194, 194, 196, 196, 244, 244, 253, 253, 286, 286, 321, 321, 327, 327, 351, 351, 379, 379, 435, 435, 487, 487, 578, 578], "q = (1/2, 1/2, 0)": [-296, -274, 48, 52, 64, 91, 98, 99, 110, 127, 130, 145, 187, 191, 212, 212, 227, 233, 243, 246, 265, 283, 301, 321, 325, 348, 351, 372, 380, 401, 409, 440, 462, 512, 570, 594], "q = (0, 0, 1/2)": [-294, -294, -20, -20, 57, 57, 94, 94, 128, 128, 155, 155, 173, 173, 201, 201, 233, 233, 247, 247, 257, 257, 308, 308, 315, 315, 329, 329, 352, 352, 430, 430, 497, 497, 591, 591], "q = (1/2, 1/2, 1/2)": [-144, 40, 46, 50, 88, 96, 101, 110, 134, 136, 151, 183, 185, 188, 203, 220, 236, 245, 249, 251, 276, 280, 283, 324, 329, 334, 346, 359, 364, 406, 417, 447, 482, 525, 564, 592]}, "dispersion_cm-1": {"(ζ, 0, 0)": {"ζ = 0": [-577, 0, 0, 0, 64, 70, 99, 110, 122, 136, 140, 164, 175, 199, 203, 208, 214, 230, 247, 267, 286, 289, 301, 325, 335, 337, 340, 350, 378, 413, 416, 424, 526, 542, 551, 632], "ζ = 1/2*": [-595, 25, 27, 57, 61, 67, 92, 109, 117, 124, 137, 146, 181, 204, 204, 216, 232, 237, 244, 269, 271, 291, 311, 317, 342, 343, 349, 359, 378, 417, 423, 436, 522, 527, 560, 624], "ζ = 1": [-614, 28, 34, 64, 69, 76, 83, 101, 103, 119, 124, 151, 186, 201, 207, 216, 245, 248, 248, 263, 267, 287, 305, 318, 339, 346, 357, 360, 390, 426, 449, 451, 494, 529, 564, 618]}, "(0, ζ, 0)": {"ζ = 0": [-577, 0, 0, 0, 64, 70, 99, 110, 122, 136, 140, 164, 175, 199, 203, 208, 214, 230, 247, 267, 286, 289, 301, 325, 335, 337, 340, 350, 378, 413, 416, 424, 526, 542, 551, 632], "ζ = 1/2*": [-290, -287, 49, 62, 66, 69, 97, 111, 115, 122, 132, 144, 180, 196, 209, 217, 221, 233, 242, 258, 280, 285, 299, 323, 327, 342, 353, 372, 384, 385, 424, 435, 441, 528, 566, 594], "ζ = 1": [-614, 28, 34, 64, 69, 76, 83, 101, 103, 119, 124, 151, 186, 201, 207, 216, 245, 248, 248, 263, 267, 287, 305, 318, 339, 346, 357, 360, 390, 426, 449, 451, 494, 529, 564, 618]}, "(0, 0, ζ)": {"ζ = 0": [-577, 0, 0, 0, 64, 70, 99, 110, 122, 136, 140, 164, 175, 199, 203, 208, 214, 230, 247, 267, 286, 289, 301, 325, 335, 337, 340, 350, 378, 413, 416, 424, 526, 542, 551, 632], "ζ = 1/4*": [-494, 32, 38, 48, 62, 80, 102, 108, 116, 131, 133, 157, 171, 181, 188, 208, 226, 234, 241, 261, 278, 285, 291, 311, 318, 327, 340, 343, 346, 402, 421, 451, 476, 525, 568, 617], "ζ = 1/2": [-294, -294, -20, -20, 57, 57, 94, 94, 128, 128, 155, 155, 173, 173, 201, 201, 233, 233, 247, 247, 257, 257, 308, 308, 315, 315, 329, 329, 352, 352, 430, 430, 497, 497, 591, 591]}}, "density_of_states": {"bin_width_cm-1": 40, "percent_of_modes": [2, 9, 9, 8, 8, 8, 9, 8, 12, 4, 5, 3, 3, 1, 4, 1], "percent_imaginary": 4.7}, "mean_frequency_cm-1": null, "zero_point_energy_meV_per_atom": null, "vibrational_entropy_J_per_K_mol_atoms": null, "isochoric_heat_capacity_J_per_K_mol_atoms": null}, "ground_state": {"method": "r²SCAN", "program": "our DFT code", "energy_above_hull_meV_per_atom": 135, "magnetic_order": "none"}, "notes_on_the_results": {"notes": ["For the interpolation, each force constant is shared among its pair's periodic images, with weights that fall as the seventh power of their distance, and the shares are then adjusted to meet Born and Huang's conditions of rotational invariance and zero stress. That leaves the modes at the superlattice's own wavevectors as they were calculated.", "The imaginary modes weren't calculated again with more k-points, although too few can make one where the bands are steep.", "There are imaginary modes at 6 of the 6 wavevectors that were calculated. The lowest calculated mode is 614i cm⁻¹ at the zone-boundary point q = (1, 0, 0). It has 100% of its kinetic energy on O. O moves furthest. So the crystal, as calculated, would distort at 0 K.", "The sums over the modes don't count as values, since they need every mode to be real. With every imaginary mode, which is 4.7% of all, taken as a real one of the same size, the sums over the zone give a mean frequency of 267 cm⁻¹, a zero-point energy of 49.6 meV per atom, and at 298 K an entropy of 25.8 and a heat capacity of 21.2 J/(K·mol of atoms).", "It's calculated as a metal, without LO–TO splitting, so if the real crystal has a gap, the top of each band of modes may be too low.", "The dispersion's lines are in the reciprocal axes of the conventional cell, and run from Γ up to the wave that doubles the primitive cell. A point with * is interpolated, which is least sure for the lowest branches, and can make a real mode imaginary, or an imaginary one real.", "The remaining notes are on the crystal's structure and ground state.", "The crystal lies 135 meV per atom above another structure of this formula, one from the Materials Project in space group Cc."]}, "run_times": {"this_property": ["Our DFT code, r²SCAN single point, 91 runs: from 12 s (12 atoms, 384 k-points) to 2.1 min (24 atoms, 192 k-points) on 16 vCPUs, summing to 50 min.", "phonopy, phonon spectrum and thermal properties from given force constants (12 atoms): 2 s on 4 vCPUs (AMD EPYC).", "phonopy, phonon spectrum and thermal properties from given force constants (12 atoms): 5 s on 1 vCPU (Intel Xeon).", "phonopy, phonon density of states from given force constants (12 atoms): 2 s on 1 vCPU (Intel Xeon).", "phonopy, phonon dispersion from given force constants (12 atoms): 1 s on 1 vCPU (Intel Xeon).", "Together these used 13 vCPU-hours."]}}